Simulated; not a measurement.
{"formula": "Al6Ge5", "space_group": "R-3c", "property": "surface energy and band edges", "of": {"face": "(1 0 -1 1)", "termination": "Al, with Al at 0.43 Å and Ge at 0.64 Å beneath it as cut"}, "method": {"name": "r²SCAN on a slab, with HSE06 for the band edges that are marked so", "program": "dft", "known_error": "In our tests on ten faces, ionisation energies were on average 0.4 eV off in HSE06 and 0.8 in r²SCAN, and up to 1.1 and 1.7 too low (MgO), and seven faces' affinities 0.3 and 0.4 eV off on average, and up to 0.9 and 1.2; the surface energy is untested."}, "notes": ["The band edges given are the crystal's own.", "The surface stress is rough: in our test on one face of a metal, it went from 0.8 to 1.9 N/m with the mesh and the thickness.", "The cut breaks 17.1 Al–Ge (2.50 to 2.63 Å) and 5.1 Al–Al (2.76 Å) bonds per nm², besides 3.4 Al–Al (3.22 Å) contacts, for the two new faces together.", "The slab is bare and stoichiometric. A learned potential (PET-OMat) chose its cut and starting positions, from which r²SCAN relaxed it, with its middle held. A reconstruction may have been missed."], "caution": "Some of these results are doubtful; see the notes after them.", "values": {"surface_energy_J_per_m2": 0.9, "ionisation_energy_eV": 4.6, "electron_affinity_eV": 3.92, "ionisation_energy_hse06_eV": 4.64, "electron_affinity_hse06_eV": 3.81, "work_function_eV": 4.4, "gap_at_face_eV": 0.0, "tensile_surface_stress_averaged_over_directions_N_per_m": 0.0, "outer_atoms_move_out_from_slab_middle_A": {"Al": -0.64}}, "structure": {"cell": {"a": 11.455, "c": 11.666}, "sites": [["Al", "36f", 0.0763, 0.2389, 0.4091], ["Ge", "12c", 0, 0, 0.1436], ["Ge", "18e", 0.35, 0, 0.25]], "relaxed_in": "r²SCAN", "starting_structure": "a calculated one from the Materials Project", "slab": {"atoms": 66, "thickness_A": 22.7, "surface_cell": {"a": 7.67, "b": 7.67, "gamma": 96.6}}}, "ground_state": {"method": "r²SCAN", "program": "dft", "energy_above_hull_meV_per_atom": 47, "magnetic_order": "none"}, "notes_on_the_results": {"notes": ["Relaxing forms new Al–Ge bonds of 2.47 Å in place of severed ones.", "It moves Al atoms by up to 1.7 Å, so the values are of a face that has rearranged, and may no longer end as it was cut.", "The face has states of its own at the Fermi level. Moments or a larger reconstruction could open a gap and lower the energy.", "HSE06 was run on a mesh that is coarse for a slab with no gap, so its band edges are less sure.", "The remaining notes are on the crystal's structure and ground state.", "At its size, the gap in r²SCAN is typically 20 to 40% too narrow, by our tests, and can be under half the real one."]}, "run_times": {"this_property": ["The learned potential PET-OMat, first guess at the structure, which DFT may not use (22 atoms): 9 s on 4 vCPUs (AMD EPYC).", "The learned potential PET-OMat, screening and relaxations of candidate slabs, 4 runs: from 48 s (at most 128 atoms, 1 face) to 9.1 min (at most 128 atoms, 12 faces) on 16 vCPUs, summing to 16 min.", "r²SCAN relaxation in a fixed cell, 8 runs (cell with vacuum): from 1.9 min (66 atoms, 4 k-points, 8 steps) to 8.8 min (44 atoms, 25 k-points, 17 steps) on 16 vCPUs, summing to 38 min.", "r²SCAN single point, 11 runs: from 21 s (22 atoms, 425 k-points) to 3.9 min (66 atoms, 64 k-points, cell with vacuum) on 16 vCPUs, summing to 13 min.", "r²SCAN single point, 2 runs (22 atoms): 11 s (81 k-points) and 25 s (84 k-points) on 4 vCPUs (AMD EPYC).", "r²SCAN single point with band energies (88 atoms, 12 k-points, bands at 14 k-points, cell with vacuum): 4.8 min on 16 vCPUs (Intel Xeon).", "r²SCAN single point with band energies (22 atoms, 54 k-points, bands at 1 k-point): 13 s on 4 vCPUs (AMD EPYC).", "HSE06 single point with band energies (22 atoms, 54 k-points, bands at 6 k-points): 5.9 min on 16 vCPUs (Intel Xeon).", "HSE06 single point (66 atoms, 6 k-points, cell with vacuum): 24 min on 32 vCPUs (AMD EPYC).", "HSE06 single point, 2 runs (cell with vacuum): 13 min (66 atoms, 4 k-points) and 53 min (44 atoms, 9 k-points) on 16 vCPUs.", "Together these used 51 vCPU-hours.", "These runs were for 3 cuts of its faces together."]}}